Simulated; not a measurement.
{"formula": "PtZnGa", "space_group": "Cm", "property": "Bader charges", "method": {"name": "r²SCAN, with Bader's analysis of the density", "program": "our DFT code", "known_error": "In our tests on over 100 crystals, our DFT code's and VASP's mean charges of an element differed by 0.01 e in the median, and by about 0.3 e at most, in perchlorates, where our DFT code's match a calculation with all the electrons."}, "notes": ["A Bader charge is not an oxidation state: in a salt it's usually smaller, and in an alloy it also counts how the atoms share the space.", "Our own script averages the atoms' charges, and gives any maximum of the density on a bond between two like atoms of a non-metal or metalloid to those atoms.", "Electrons between the atoms, as in an electride, count as an atom's unless the density has a maximum there.", "The values leave out spin–orbit coupling."], "structure": {"cell": {"a": 7.422, "b": 4.269, "c": 7.293, "beta": 119.22}, "sites": [["Pt", "2a", 0, 0, 0], ["Pt", "2a", 0.4217, 0, 0.4667], ["Zn", "2a", 0.0447, 0, 0.377], ["Zn", "2a", 0.6027, 0, 0.8669], ["Ga", "2a", 0.3759, 0, 0.0923], ["Ga", "2a", 0.8186, 0, 0.6024]], "relaxed_in": "r²SCAN", "starting_structure": "a calculated one from the Alexandria database"}, "values": {"mean_charges_e": {"Pt": -1.19, "Zn": 0.53, "Ga": 0.66}, "mean_basin_volumes_Å3": {"Pt": 23.1, "Zn": 13.1, "Ga": 14.2}}, "ground_state": {"method": "r²SCAN", "program": "our DFT code", "energy_above_hull_meV_per_atom": 43, "magnetic_order": "none"}, "notes_on_the_results": {"notes": ["The remaining notes are on the crystal's structure and ground state.", "Another structure of this formula, one from Alexandria in space group P4_2/mmc, lies 8 meV per atom below the crystal."]}, "run_times": {"this_property": ["Our DFT code, r²SCAN single point with Bader charges (6 atoms, 960 k-points): 82 s on 4 vCPUs (Intel Xeon)."]}}